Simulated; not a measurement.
{"formula": "Ba5Ge2Bi", "space_group": "I4/mcm", "property": "electric field gradients and quadrupole couplings", "method": {"name": "r²SCAN", "program": "dft", "known_error": "In our tests on 74 crystals, none a known magnet or with a U, 83 quadrupole couplings lay typically 10% from the measured ones, but small ones can be far off, and in four salts with nearly degenerate d orbitals Fe's Mössbauer splittings were mostly 1.6 to 3 times too large."}, "notes": ["The gradients are for atoms at rest. Vzz is the tensor's principal value of largest size. A coupling is the size of eQVzz/h, for the isotope's tabulated quadrupole moment Q (Stone, IAEA, INDC(NDS)-0833, 2021, and for Bi arXiv:2503.19488). A site's number counts its element's sites in the structure's order. The gradients are calculated with harder PAW data than usual, which can change the gradients at elements other than Bi by about a tenth.", "Spin–orbit coupling is left out, which can move the gradients at and beside Bi. In our tests it moved some heavy elements' by next to nothing, and Bi's in Bi₂Se₃ by over half.", "The gradients are those of the magnetic state, whose order, uneven filling of the orbitals or slight distortion can give a site a gradient or an asymmetry that the structure's symmetry forbids. Where it makes a site's atoms differ, the largest is given. An NQR line leaves out the hyperfine field of that order, which would split it.", "The remaining notes are on the crystal's structure and ground state.", "r²SCAN can give a metal moments that are too large, or that the real one lacks, and can choose the wrong order."], "caution": "The crystal's structure or ground state is in some doubt; see the notes after the results.", "structure": {"cell": {"a": 8.86, "c": 16.384}, "sites": [["Ba", "4c", 0, 0, 0], ["Ba", "16l", 0.1715, 0.6715, 0.1394], ["Ge", "8h", 0.3908, 0.8908, 0], ["Bi", "4a", 0, 0, 0.25]], "relaxed_in": "r²SCAN", "starting_structure": "a calculated one from the Alexandria database"}, "values": {"sites": {"Ba1": {"Vzz_1e21_V_per_m2": 13.1, "asymmetry": 0.0, "isotope": "137Ba", "quadrupole_coupling_size_MHz": 74.6, "highest_NQR_line_MHz": 37.3}, "Ba2": {"Vzz_1e21_V_per_m2": 4.71, "asymmetry": 0.61, "isotope": "137Ba", "quadrupole_coupling_size_MHz": 26.9, "highest_NQR_line_MHz": 14.3}, "Ge": {"Vzz_1e21_V_per_m2": 13.3, "asymmetry": 0.1, "isotope": "73Ge", "quadrupole_coupling_size_MHz": 62.9, "highest_NQR_line_MHz": 10.5}, "Bi": {"Vzz_1e21_V_per_m2": 15.9, "asymmetry": 0.0, "Vzz_axis": "along c", "isotope": "209Bi", "quadrupole_coupling_size_MHz": 162, "highest_NQR_line_MHz": 27.0}}}, "ground_state": {"method": "r²SCAN", "program": "dft", "energy_above_hull_meV_per_atom": 7, "magnetic_order": "ferromagnetic", "kind_of_order_is_decided_in_this_method": false}, "notes_on_the_results": {"notes": ["By Löwdin's projections, Bi's p orbital along the axis of Vzz holds 1.28 electrons, and the two across it 1.33 each on average. These counts move charge from anions to cations, so they compare only between sites with like neighbours, and to about 0.03 electron. In our tests an imbalance of under 0.2 electron followed the gradient poorly.", "The remaining notes are on the crystal's structure and ground state.", "The magnetic order is undecided, since a rougher run with opposed spins, which are slight within the atomic spheres, ended near or below parallel spins and wasn't followed up."]}, "run_times": {"this_property": ["r²SCAN single point with electric field gradients (16 atoms, 75 k-points, spin-polarised, 800 eV cutoff): 70 s on 16 vCPUs (AMD EPYC).", "r²SCAN single point (16 atoms, 75 k-points, spin-polarised): 36 s on 16 vCPUs (AMD EPYC).", "Together these used 28 vCPU-minutes."]}}